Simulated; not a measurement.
{"formula": "La2Y2Co", "space_group": "C2/m", "property": "orbital make-up of the electronic states", "method": {"name": "r²SCAN, with Löwdin's projections of the states", "program": "our DFT code", "known_error": "In our tests on 61 crystals, our DFT code and VASP agreed within 0.05 eV on a centre and 1 point on a share nine times in ten, but another choice of orbitals often changes a share by 10 to 60% of itself, and typically moves a centre by 0.1 eV, or by 0.3 for an early metal's d and 0.7 for a metal's p."}, "notes": ["Our DFT code projects the states on free atoms' orbitals, made orthogonal by Löwdin's method, and our own script averages over energy, so counts and shares are approximate.", "A shell's centre is the mean energy of the middle 80% of its filled states, over all its element's atoms, and its marks are the means around their 10% and 90% points. Its count includes its share of the bonds, so a formally empty shell has one too.", "Energies are from the Fermi level, and states are counted down to −12 eV, or −17 for La 5d and Y 4d. A shell may have gaps between its marks, so its centre is a mean and needn't be a level. Weight in a distant band can pull a mark far out, and the centre too.", "Densities of states are of both spins, and are converged to about 5%, except beside narrow peaks and in dips. Those at the Fermi level are averaged over about 0.1 eV, so beside a steep edge they take in its tail.", "The rest of the states lies in shells that aren't named, such as most elements' outer s, or in no orbital, as between the atoms. Most metals' empty p shells aren't projected on, so their neighbours' counts and shares take in part of that weight.", "The d shells of La and Y are wide enough to take in part of the neighbours' states, so their weight in the filled states and at the Fermi level can be too high.", "The f shell of La is empty in the free atom, so its count is mixed in from other states, and its weight in the filled states and at the Fermi level depends much on the projection.", "The remaining notes are on the crystal's structure and ground state.", "r²SCAN puts the magnetic metals Cr, Fe and Co too low in energy beside many of their compounds, so one that has been made can seem unstable, most of all where that element is among its competing phases."], "caution": "The crystal's structure or ground state is in some doubt; see the notes after the results.", "structure": {"cell": {"a": 24.334, "b": 4.103, "c": 6.194, "beta": 89.3}, "sites": [["La", "4i", 0.0532, 0, 0.2597], ["La", "4i", 0.3107, 0, 0.5582], ["Y", "4i", 0.1876, 0, 0.9585], ["Y", "4i", 0.4291, 0, 0.2332], ["Co", "4i", 0.1277, 0, 0.5901]], "relaxed_in": "r²SCAN", "starting_structure": "a calculated one from the Alexandria database"}, "values": {"filled_shells": {"La 5d": {"electrons_per_atom": 2.4, "centre_eV": -1.36, "lower_mark_eV": -2.5, "upper_mark_eV": -0.2}, "La 4f": {"electrons_per_atom": 0.1, "centre_eV": -1.17, "lower_mark_eV": -2.2, "upper_mark_eV": -0.1}, "Y 4d": {"electrons_per_atom": 1.9, "centre_eV": -1.23, "lower_mark_eV": -2.4, "upper_mark_eV": -0.2}, "Co 3d": {"electrons_per_atom": 7.9, "centre_eV": -1.85, "lower_mark_eV": -2.3, "upper_mark_eV": -1.3}}, "states_at_the_fermi_level_per_eV_per_atom": 1.16, "mean_states_per_eV_per_atom_in_ranges_from_the_fermi_level": {"−1.5 to 0 eV": 1.0, "−0.3 to 0 eV": 1.14, "0 to 0.3 eV": 1.21, "0 to 1.5 eV": 1.51}, "shares_at_the_fermi_level_percent": {"La 5d": 42, "Y 4d": 35, "Co 3d": 6, "La 4f": 4, "the rest": 13}, "states_at_the_fermi_level_per_eV_per_atom_of_its_element": {"La 5d": 1.21, "La 4f": 0.12, "Y 4d": 1.03, "Co 3d": 0.33}}, "ground_state": {"method": "r²SCAN", "program": "our DFT code", "energy_above_hull_meV_per_atom": 75, "magnetic_order": "ferromagnetic"}, "notes_on_the_results": {"notes": ["Within 1.5 eV of the Fermi level the density of states, per eV and atom and averaged over about 0.1 eV, is highest (1.86) at +1.35 eV. Within 1.5 eV of the Fermi level it is lowest (0.63) at −0.65 eV.", "The remaining notes are on the crystal's structure and ground state.", "DFT often gives a metal weak moments that the real one lacks, so this one's may not be real."]}, "run_times": {"this_property": ["Our DFT code, r²SCAN single point with density of states (10 atoms, 486 k-points, 2,816-point k-mesh for the density of states, spin-polarised): 5.5 min on 16 vCPUs (AMD EPYC)."]}}